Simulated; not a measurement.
{"formula": "LiCu(SO4)(OH)", "space_group": "P2_1/m", "property": "effective masses", "method": {"name": "r²SCAN without spin–orbit coupling or phonons, as the bare bands' conductivity masses, averaged over each edge's carriers at 300 K", "program": "The DFT code and BoltzTraP2 26.3.1"}, "notes": ["A carrier's mass is the harmonic mean over directions.", "The distance to the next band is the least at one k-point, among the states within 0.1 eV of the edge.", "A density-of-states mass is that of one band with both spins which would hold as many carriers.", "The moments are held in their order, which a real crystal may have lost at 300 K. Another order, even of nearly the same energy, can halve or double a heavy mass.", "Values are capped at 50 mₑ. A heavier mass is only rough, and the interpolation's noise can make it far too light.", "Coordinates of k are in the reciprocal axes of the conventional cell.", "The remaining notes are on the crystal's structure and ground state.", "r²SCAN can choose the wrong magnetic order, or give one to a crystal that really has none."], "caution": "Some of these results are doubtful; see the notes after them.", "values": {"electron_mass_mₑ": 18, "electron_masses_by_direction_mₑ": {"along b": 7.5, "along a": 33, "normal to the ab plane": "over 50"}, "electron_density_of_states_mass_mₑ": 17, "effective_density_of_conduction_states_at_300_K_per_cm3": 1.8e+21, "conduction_bottom_at": "near k = (0, 0.38, 0)", "distance_to_the_next_conduction_band_of_its_spin_eV": 0.0, "distance_to_the_conduction_bottom_of_the_other_spin_eV": 3.32, "hole_mass_mₑ": 5.7, "hole_masses_by_direction_mₑ": {"along b": 2.4, "at 11° from [101]": 16, "at 17° from [10−1]": 29}, "hole_density_of_states_mass_mₑ": 8.8, "effective_density_of_valence_states_at_300_K_per_cm3": 6.5e+20, "valence_top_at": "Γ", "distance_to_the_next_valence_band_of_its_spin_eV": 0.1, "distance_to_the_valence_top_of_the_other_spin_eV": 0.01}, "structure": {"cell": {"a": 4.62, "b": 5.685, "c": 7.64, "beta": 95.08}, "sites": [["Li", "2e", 0.218, 0.25, 0.3414], ["Cu", "2a", 0, 0, 0], ["H", "2e", 0.6955, 0.25, 0.1694], ["S", "2e", 0.4228, 0.25, 0.7431], ["O", "2e", 0.2191, 0.25, 0.5871], ["O", "2e", 0.2503, 0.25, 0.9069], ["O", "2e", 0.8993, 0.25, 0.1491], ["O", "4f", 0.3978, 0.5361, 0.2418]], "relaxed_in": "r²SCAN", "starting_structure": "a calculated one from the Alexandria database"}, "ground_state": {"method": "r²SCAN", "program": "dft", "energy_above_hull_meV_per_atom": 15, "magnetic_order": "ferromagnetic", "kind_of_order_is_decided_in_this_method": false}, "notes_on_the_results": {"notes": ["Electrons, whose edge lies at a point near k = (0, 0.38, 0): 7.51 mₑ along b, 32.7 along a and over 390 normal to the ab plane, with a harmonic mean of 18.0. Their density-of-states mass, that of one band with both spins which would hold as many carriers as all their valleys do, is 17.4 mₑ. At the edge's own wavevector, the next band of its spin lies 0.13 eV higher. Among the states within 0.1 eV of the edge, that vertical distance falls to zero. The other spin's edge lies about 3.32 eV higher.", "The gap of these bands, 1.63 eV, is well under HSE06's, 4.10, but HSE06 can overstate the gaps of such compounds, so either may be the nearer.", "The remaining notes are on the crystal's structure and ground state.", "The magnetic order is undecided, since the lowest states are too close to rank with confidence.", "Without a U, the gap in r²SCAN of a compound with moments on an open d shell can be several times too narrow."], "on_the_method": {"known_error": "We have no test on magnets or on bands as narrow as its electrons' and holes', whose masses depend strongly on the functional, and whose real carriers often hop as small polarons."}}, "run_times": {"this_property": ["r²SCAN single point with band energies, 6 runs (18 atoms, 240 k-points, spin-polarised): from 17 s (bands at 2 k-points) to 60 s (bands at 320 k-points) on 16 vCPUs, summing to 3.5 min.", "BoltzTraP2, band interpolation and Boltzmann transport (18 atoms, 7 bands, 596 irreducible k-points): 8 s on 4 vCPUs (Intel Xeon).", "Together these used 57 vCPU-minutes."]}}